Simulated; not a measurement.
{"formula": "NiPt2Zn", "space_group": "P4/mmm", "property": "magnetic moments under pressure", "method": {"name": "r²SCAN, from cells of slightly less and more volume with the shape and atoms relaxed, at 0 K", "program": "dft", "known_error": "In our tests of r²SCAN on three strongly magnetic metals, the net moment's fall with pressure was within 12% of the measured one in two of them, but three times too small in YFe₂, and in 29 crystals whose d ln m/d ln V was 1 or more, another meta-GGA found no magnetic order in half, and typically differed by a factor of two in the rest."}, "notes": ["The values leave out spin–orbit coupling.", "The remaining notes are on the crystal's structure and ground state.", "r²SCAN can give a metal moments that are too large, or that the real one lacks, and can choose the wrong order."], "caution": "The crystal's structure or ground state is in some doubt; see the notes after the results.", "values": {"log_moment_slope_with_log_volume": 1.02, "hydrostatic_bulk_modulus_GPa": 212}, "structure": {"cell": {"a": 3.922, "c": 3.544}, "sites": [["Ni", "1a", 0, 0, 0], ["Pt", "2e", 0, 0.5, 0.5], ["Zn", "1c", 0.5, 0.5, 0]], "relaxed_in": "r²SCAN", "starting_structure": "a calculated one from the Alexandria database"}, "ground_state": {"method": "r²SCAN", "program": "dft", "energy_above_hull_meV_per_atom": 18, "magnetic_order": "ferromagnetic"}, "notes_on_the_results": {"notes": ["With 2% less and more volume (steps of 0.02 in ln V), and the shape and atoms relaxed, in the same magnetic order, the pressure changes by +4.46 and −4.03 GPa, which is a bulk modulus of 212 GPa. Each 1% of volume changes a by 0.29% and c by 0.42%.", "The integral of the spin density's size, which is 0.35 μB per atom, changes by −2.07% when squeezed and by +2.00% when stretched, so d ln m/d ln V is 1.02. The net moment changes by −0.024 and +0.023 μB per formula unit.", "The remaining notes are on the crystal's structure and ground state.", "Another structure of this formula, one from Alexandria in space group Cmmm, lies 12 meV per atom below the crystal."]}, "run_times": {"this_property": ["r²SCAN relaxation in a fixed cell, 7 runs (4 atoms, 3,744 k-points, spin-polarised, 1 step): 12 to 27 s each on 16 vCPUs (Intel Xeon), summing to 2.0 min."]}}